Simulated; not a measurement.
{"formula": "AsI", "space_group": "C2/m", "property": "band gap", "method": {"name": "HSE06, without phonons or spin–orbit coupling, but for the values that name the coupling", "program": "dft", "known_error": "In our tests on 150 semiconductors to which it gave 1 to 4 eV, HSE06 missed the measured gap by 0.3 eV on average, and was up to about 1 eV too narrow in ionic ones."}, "notes": ["The change that spin–orbit coupling makes to the gap is from HSE06 made self-consistent with it.", "In our tests on 16 gaps under 4 eV, HSE06 with the coupling was 0.2 eV narrower than measured on average, and it can be 1 eV narrower in an ionic crystal.", "Coordinates of k are in the reciprocal axes of the conventional cell."], "values": {"band_gap_eV": 1.36, "gap_type": "direct", "valence_top_at": "zone-boundary point k = (1, 0, 0)", "conduction_bottom_at": "zone-boundary point k = (1, 0, 0)", "least_direct_gap_eV": 1.36, "band_gap_with_spin_orbit_eV": 1.24, "least_direct_gap_with_spin_orbit_eV": 1.24}, "structure": {"cell": {"a": 14.281, "b": 3.897, "c": 9.616, "beta": 103.7}, "sites": [["As", "4i", 0.1931, 0, 0.0044], ["As", "4i", 0.2085, 0, 0.2722], ["I", "4i", 0.1432, 0, 0.6285], ["I", "4i", 0.4409, 0, 0.7832]], "relaxed_in": "r²SCAN+rVV10", "starting_structure": "a calculated one from the Alexandria database"}, "ground_state": {"method": "r²SCAN+rVV10", "program": "dft", "energy_above_hull_meV_per_atom": 40, "band_gap_eV": 0.98, "band_gap_with_spin_orbit_eV": 0.88, "magnetic_order": "none"}, "run_times": {"this_property": ["HSE06 single point with band energies, 2 runs (8 atoms): 10 s (25 k-points, bands at 1 k-point) and 37 s (60 k-points, bands at 2 k-points) on 16 vCPUs (Intel Xeon).", "HSE06+SOC single point with band energies (8 atoms, 25 k-points, bands at 1 k-point): 2.5 min on 16 vCPUs (Intel Xeon).", "Together these used 52 vCPU-minutes."]}}